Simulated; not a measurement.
{"formula": "FeTiF6", "space_group": "Immm", "property": "magnetic ground state among collinear orders", "method": {"name": "r²SCAN+U (U = 2.5 eV on Fe and 1.4 eV on Ti)", "program": "dft", "known_error": "On oxides and halides with a U in our tests, it told rightly whether a magnet has a net moment or is an antiferromagnet in 158 of 184, missed measured ordered moments by 0.3 μB on average, and gave an order to 10 of 11 that really have none. Its competing phases and elements may have used any of our builds. Put on one zero, their energies agreed within 0.13 meV per atom in nine of ten, but about one magnetic run in fifty ended in another state."}, "notes": ["The moments are spins alone, and a site's is that within a sphere whose radius is about 0.4 of its atom's shortest bond.", "In our tests on five chlorides and bromides, the gap in r²SCAN with a U was up to 1.5 eV too narrow. We have tested no fluoride, whose gap may be several eV too narrow.", "With a U, an order of the d orbitals can distort a crystal far more than it really does."], "caution": "Some of these results are doubtful; see the notes after them.", "structure": {"cell": {"a": 5.475, "b": 5.612, "c": 7.887}, "sites": [["Fe", "2a", 0, 0, 0], ["Ti", "2c", 0.5, 0.5, 0], ["F", "4i", 0, 0, 0.2633], ["F", "8n", 0.2578, 0.2634, 0]], "relaxed_in": "r²SCAN+U (U = 2.5 eV on Fe and 1.4 eV on Ti)", "starting_structure": "a guess, made by putting other elements into a known structure and scaling its cell"}, "values": {"magnetic_order": "antiferromagnetic", "kind_of_order_is_decided_in_this_method": true, "net_moment_μB_per_formula_unit": 0.0, "site_moments_μB": {"Fe": [3.51, -3.51]}, "list_of_orders": [{"order": "the ground state's order (spins opposed in all of the Fe–Fe pairs at 5.47 Å, half at 5.56 Å and none at 5.61 Å)", "energy_meV_per_magnetic_atom": -1.8}, {"order": "spins opposed in none of the Fe–Fe pairs at 5.47 Å, half at 5.56 Å and all at 5.61 Å", "energy_meV_per_magnetic_atom": -1.8}, {"order": "spins opposed in all of the Fe–Fe pairs at 5.47 Å, half at 5.56 Å and all at 5.61 Å", "energy_meV_per_magnetic_atom": -0.3}, {"order": "parallel spins", "energy_meV_per_magnetic_atom": 0}]}, "ground_state": {"method": "r²SCAN+U", "program": "dft", "energy_above_hull_meV_per_atom": 7}, "notes_on_the_results": {"notes": ["By their coarse meshes of k-points, the list's energies can be several meV off.", "The crystal's relaxation began in space group Fm-3m with 8 atoms in the primitive cell, and didn't keep that symmetry.", "The crystal lies 7 meV per atom above another structure of this formula, one from our own calculations in space group P-1.", "Spins are opposed in all of the Fe–Fe pairs at 5.47 Å and in half at 5.56 Å. The spins form alternating (101) layers, 4.5 Å apart. In the usual cubic axes of the undistorted crystal, they are (111) layers.", "This is the lowest state found from six collinear starts. The list's distances and energies, per Fe, are from rougher runs with fewer k-points, on the structure relaxed from parallel spins. With the full k-points, and relaxed only where that promised a gain, this state lies 1.8 meV per Fe below parallel spins. Relaxing this order promised next to no gain, so its structure is the one to which the parallel start relaxed. The list leaves out further states, from +0.2 up.", "The electrons with a U may settle in several states, and this is the lowest that a search found in this cell. The orbitals with a U have less symmetry than the starting structure, and the atoms were free to follow. A run that starts from free atoms' orbitals, with high parallel spins, ends instead in a metal. That lies 104 meV per atom above the lowest state that a search of the orbitals finds, with both on a starting guess that a learned potential had relaxed and DFT hadn't."]}}